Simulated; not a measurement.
{"formula": "ZnF2", "space_group": "P4_2/mnm", "property": "refractive index and optical absorption", "method": {"name": "r²SCAN by independent particles, moved to HSE06's gap, without excitons, local fields, phonons or spin–orbit coupling", "program": "dft", "known_error": "In our tests on 54 crystals with direct gaps over 1.2 eV, it missed the refractive index measured below the gap by 3% on average, while Abbe numbers were about a quarter too high, and absorption near the edge was often only half the measured."}, "notes": ["The onsets rest on HSE06's gap, which is too narrow in such halides, and leave out excitons, which lower a real edge and so take back part of that error. In our tests on five, that gap lay from 1.5 eV under the measured edge of absorption to 0.3 above it.", "The remaining notes are on the crystal's structure and ground state.", "The gap of a halide in r²SCAN is typically 25 to 35% too narrow, by our tests."], "values": {"refractive_index_at_long_wavelengths": 1.5, "electronic_permittivity": 2.25, "refractive_index_at_589_nm": 1.51, "refractive_index_at_589_nm_by_polarisation": {"across c": 1.5, "along c": 1.53}, "birefringence_at_long_wavelengths": 0.024, "birefringence_at_589_nm": 0.024, "abbe_number": 88, "onset_of_direct_absorption_at_1_per_μm_eV": 7.21, "onset_above_band_gap_eV": 1.05, "onset_of_direct_absorption_at_10_per_μm_eV": 8.09, "direct_absorption_at_589_nm_per_μm": 0, "efficiency_of_an_ideal_solar_cell_0.5_μm_thick_by_direct_absorption_percent": 0.0}, "measured": ["The measured refractive index is 1.529, for light polarised along c, on a powder (Swanson et al., NBS Circular 539, 1956).", "The measured refractive index is 1.502, for light polarised in the basal plane, on a powder (Swanson et al., NBS Circular 539, 1956).", "An index that is measured with visible or near-infrared light lies above its long-wavelength limit, and the more so the nearer the light is to the gap.", "Measured: refractive index 1.497 (rutile, single crystal).", "Measured: refractive index 1.51 (at 589 nm, in the basal plane).", "Measured: refractive index 1.526 (at 589 nm, along c).", "Measured: refractive index 1.495 (at 589 nm, in the basal plane).", "Measured: refractive index 1.525 (at 589 nm, along c)."], "structure": {"cell": {"a": 4.704, "c": 3.126}, "sites": [["Zn", "2a", 0, 0, 0], ["F", "4f", 0.3032, 0.3032, 0]], "relaxed_in": "r²SCAN", "starting_structure": "a measured one from the Crystallography Open Database"}, "ground_state": {"method": "r²SCAN", "program": "dft", "energy_above_hull_meV_per_atom": 0, "magnetic_order": "none"}, "notes_on_the_results": {"notes": ["Every transition is moved up by 1.90 eV, which makes the least direct gap 6.18 eV, as in HSE06. That is also its band gap, to within 0.02 eV.", "The transition across r²SCAN's least direct gap, at Γ, is forbidden or nearly so: its Kane energy 2|p|²/m is under 0.01 eV. The first transition at that point whose mean Kane energy is 1 eV or more lies 1.66 eV higher.", "Direct absorption that is under 1 per μm, but can still matter in a thick piece, begins at the least direct gap of 6.18 eV.", "Some polarisation reaches 1 per μm at 7.16 eV, and at 7.25 eV all of them do, a spread of 0.10 eV. By axis, it is first reached at 7.25 eV across c and 7.16 eV along c.", "Up to 13 eV, the mean ε₂, smoothed, has a peak of 1.4 at 11.5 eV."]}, "run_times": {"this_property": ["HSE06 single point with band energies (6 atoms, 64 k-points, bands at 2 k-points): 20 s on 16 vCPUs (Intel Xeon).", "r²SCAN single point with independent-particle optics, 2 runs (6 atoms, 216 k-points): 7 s (1 k-point for the optics, 11 empty bands) and 24 s (17 empty bands) on 4 vCPUs (Intel Xeon).", "Together these used 7.4 vCPU-minutes."]}}